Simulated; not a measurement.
{"formula": "Pd2SnSe3", "space_group": "P-3m1", "property": "electric field gradients and quadrupole couplings", "method": {"name": "r²SCAN", "program": "dft", "known_error": "In our tests on 74 crystals, 83 quadrupole couplings of various elements lay typically 10% from the measured ones, and within 25% four times in five, though small ones can be far off."}, "notes": ["The gradients are for atoms at rest. Vzz is the tensor's principal value of largest size. A site's number counts its element's sites in the structure's order.", "Spin–orbit coupling is left out, which can move the gradients at and beside Sn. In our tests it moved some heavy elements' by next to nothing, and Bi's in Bi₂Se₃ by over half."], "caution": "Some of these results are doubtful; see the notes after them.", "values": {"sites": {"Pd1": {"Vzz_1e21_V_per_m2": null}, "Pd2": {"Vzz_1e21_V_per_m2": null}, "Sn": {"Vzz_1e21_V_per_m2": -7.18, "asymmetry": 0.0}, "Se": {"Vzz_1e21_V_per_m2": -5.28, "asymmetry": 0.45, "Vzz_axis": "at 52° to its shortest bond (to Pd)"}}}, "structure": {"cell": {"a": 7.586, "c": 5.114}, "sites": [["Pd", "1a", 0, 0, 0], ["Pd", "3e", 0.5, 0, 0], ["Sn", "2d", "1/3", "2/3", 0.3579], ["Se", "6i", 0.1737, 0.8263, 0.7492]], "relaxed_in": "r²SCAN", "starting_structure": "a calculated one from the Alexandria database"}, "ground_state": {"method": "r²SCAN", "program": "dft", "energy_above_hull_meV_per_atom": 52, "magnetic_order": "none"}, "notes_on_the_results": {"notes": ["In 10²¹ V/m², Vzz comes out as +0.25 (asymmetry 0.00) at Pd1 and +4.33 (asymmetry 0.23) at Pd2. That isn't given as a value, since it's what is left of large parts that cancel, on which our codes have disagreed.", "At Se, a coarser mesh of k-points changes the gradient by 5%.", "By Löwdin's projections, Se's p orbital along the axis of Vzz holds 1.50 electrons, and the two across it 1.43 each on average. These counts move charge from anions to cations, so they compare only between sites with like neighbours, and to about 0.03 electron. In our tests an imbalance of under 0.2 electron followed the gradient poorly.", "At Sn, a coarser mesh of k-points may change the gradient by up to a quarter, or by 0.04 × 10²¹ V/m² where it is small."]}, "run_times": {"this_property": ["r²SCAN single point with electric field gradients, 2 runs (12 atoms): 10 s (480 k-points) and 15 s (975 k-points) on 16 vCPUs (AMD EPYC).", "r²SCAN single point (12 atoms, 480 k-points): 18 s on 16 vCPUs (AMD EPYC).", "Together these used 11 vCPU-minutes."]}}